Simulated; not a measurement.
{"formula": "Ca2RhIrZn", "space_group": "Imm2", "property": "magnetic ordering temperature, exchange couplings and magnons", "method": {"name": "r²SCAN linear response, with a classical Monte Carlo", "program": "The DFT code and UppASD 6.0.2"}, "notes": ["The spins are turned slightly, with all the electrons free to relax, and the energy is mapped on E = −Σ J e·e over pairs of unit vectors, so a positive J favours parallel spins.", "The Curie–Weiss temperature is much rougher than an ordering temperature, and can have the wrong sign where couplings compete.", "A coupling's neighbours are the number of such pairs that an atom of its first site has, on average.", "The values leave out spin–orbit coupling.", "The remaining notes are on the crystal's structure and ground state.", "The magnetic orders were compared without spin–orbit coupling, which is strong on Rh, and can change which is lowest."], "caution": "Some of these results are doubtful; see the notes after them.", "structure": {"cell": {"a": 4.246, "b": 8.829, "c": 5.417}, "sites": [["Ca", "4d", 0, 0.3014, 0], ["Rh", "2a", 0, 0, 0.2654], ["Ir", "2a", 0, 0, 0.7375], ["Zn", "2b", 0, 0.5, 0.4977]], "relaxed_in": "r²SCAN", "starting_structure": "a calculated one from the Open Quantum Materials Database"}, "values": {"curie_temperature_K": 95, "mean_field_temperature_K": 212, "curie_weiss_temperature_K": 210, "model_keeps_the_order": true, "magnon_bandwidth_meV": 629, "mean_spins_with_what_they_induce_μB": {"Rh": 0.32, "Ir": 0.25}, "chief_couplings": [{"pair": "Rh–Ir", "distance_Å": 2.56, "neighbours": 1, "J_meV": 27.8}, {"pair": "Rh–Ir", "distance_Å": 2.86, "neighbours": 1, "J_meV": 10.2}, {"pair": "Rh–Ir", "distance_Å": 7.97, "neighbours": 1, "J_meV": 1.6}, {"pair": "Rh–Ir", "distance_Å": 9.3, "neighbours": 2, "J_meV": 0.5}, {"pair": "Rh–Rh", "distance_Å": 5.42, "neighbours": 2, "J_meV": 5.1}, {"pair": "Rh–Rh", "distance_Å": 9.49, "neighbours": 8, "J_meV": 0.16}, {"pair": "Ir–Ir", "distance_Å": 5.42, "neighbours": 2, "J_meV": 3.2}]}, "ground_state": {"method": "r²SCAN", "program": "dft", "energy_above_hull_meV_per_atom": 24, "magnetic_order": "ferromagnetic", "kind_of_order_is_decided_in_this_method": false}, "notes_on_the_results": {"notes": ["In this calculation it is a metal.", "All of one atom's couplings add up to: Rh +57.7, Ir +51.6 meV. The model fades them out between 12 and 24 Å, and each sum is of the faded ones, though the chief couplings are given whole.", "In the model this order is stable against every small turn, so no spiral, canting or other order lies lower.", "In one direction its order has next to no stiffness, since its layers or chains are hardly coupled or since couplings cancel, and a lone layer or chain of such spins never quite orders. So the Monte Carlo's figure is only an estimate: the temperature at which the order spreads across the finite sample that was simulated, or across one of its layers. Whether and where the real crystal orders would depend on its anisotropy and on quantum fluctuations, which are left out.", "The magnons are from linear spin-wave theory without anisotropy, and the stiffness D of ħω = Dq² is 474 meV Å², the geometric mean of three principal values that run from 81 to 4200. That is an exchange stiffness A of 1.1 pJ/m. But the long waves depend too much on distant couplings for that to be given as a value. The higher magnons would be broadened by the electrons' spin flips. The model holds these small moments at a fixed size, so its magnons may be far off.", "The response is on a k-mesh of 864 points, with a smearing of 0.1 eV.", "Moments this small change their size as they turn, which the model leaves out, so the temperatures may be wrong by a factor of two or more.", "A metal's distant couplings converge slowly. In our test on 142 metals of up to 16 atoms, by the force theorem, a k-mesh 1.5 times as fine, with the couplings faded out by 36 Å, changed the mean-field temperature by a median 1%. It changed those stiffnesses and magnon speeds that we would give as values by a median 3%, and one in ten by over 14%, and it reversed the order's stability against small turns in 9 of the metals.", "The remaining notes are on the crystal's structure and ground state.", "The magnetic order is undecided, since the lowest states are too close to rank with confidence. DFT often gives a metal weak moments that the real one lacks, so this one's may not be real.", "Spin–orbit coupling takes the ground state's density of states at the Fermi level from 0.47 to 0.60 per eV per atom.", "Spin–orbit coupling takes the ground state's largest spin moment from 0.31 to 0.11 μB."]}, "run_times": {"this_property": ["r²SCAN single point (5 atoms, 135 k-points, spin-polarised, light settings): 8 s on 4 vCPUs (AMD EPYC).", "r²SCAN single point with exchange couplings (5 atoms, 864 k-points, spin-polarised): 5.2 min on 8 vCPUs (Intel Xeon).", "UppASD, classical Heisenberg Monte Carlo temperature scan with the model's ground state and spin waves (2 spins and 1,158 couplings per cell, supercells of some thousands of spins): 6.8 min on 2 vCPUs (AMD EPYC).", "Together these used 56 vCPU-minutes."]}}